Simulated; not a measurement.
{"formula": "BiTcO4F", "space_group": "C2/m", "property": "magnetic ground state among collinear orders", "method": {"name": "r²SCAN", "program": "dft", "known_error": "On insulators without a U in our tests, it told rightly whether a magnet has a net moment or is an antiferromagnet in 124 of 135, missed measured ordered moments by 0.4 μB on average, and gave an order to 9 of 22 that really have none. Its competing phases and elements may have used any of our builds. Put on one zero, their energies agreed within 0.13 meV per atom in nine of ten, but about one magnetic run in fifty ended in another state."}, "notes": ["The moments are spins alone, and a site's is that within a sphere whose radius is about 0.4 of its atom's shortest bond. That holds only a third to three quarters of a 4d or 5d ion's spin.", "A label such as O3 counts that element's sites, in the structure's order.", "The values with spin–orbit coupling rest on a further run, with no atom moved and the spins started along c. All the others leave it out."], "caution": "Some of these results are doubtful; see the notes after them.", "values": {"magnetic_order": "antiferromagnetic", "kind_of_order_is_decided_in_this_method": true, "net_moment_μB_per_formula_unit": 0.0, "site_moments_μB": {"Tc": [0.36, -0.36], "O3": [0.06, -0.06]}, "with_spin_orbit": {"sizes_of_spin_moments_μB": {"Tc": 0.34}}, "without_it_on_the_same_k_points": {"sizes_of_spin_moments_μB": {"Tc": 0.36}}, "list_of_orders": [{"order": "the ground state's order (spins opposed in all of the Tc–Tc pairs at 4.41 Å, all at 4.57 Å and all at 4.73 Å)", "energy_meV_per_magnetic_atom": -39}, {"order": "spins opposed in none of the Tc–Tc pairs at 4.41 Å, none at 4.57 Å and all at 4.73 Å", "energy_meV_per_magnetic_atom": -38}, {"order": "spins opposed in all of the Tc–Tc pairs at 4.41 Å, none at 4.57 Å and none at 4.73 Å", "energy_meV_per_magnetic_atom": -37}, {"order": "spins opposed in none of the Tc–Tc pairs at 4.41 Å, all at 4.57 Å and none at 4.73 Å", "energy_meV_per_magnetic_atom": -36}, {"order": "parallel spins", "energy_meV_per_magnetic_atom": 0}]}, "structure": {"cell": {"a": 9.725, "b": 7.223, "c": 7.038, "beta": 105.2}, "sites": [["Bi", "4i", 0.2019, 0, 0.0932], ["Tc", "4i", 0.3518, 0, 0.7022], ["O", "4i", 0.2389, 0, 0.4699], ["O", "4i", 0.4672, 0, 0.2663], ["O", "8j", 0.1979, 0.323, 0.1447], ["F", "4i", 0.0176, 0, 0.8288]], "relaxed_in": "r²SCAN", "starting_structure": "a calculated one from the Alexandria database"}, "ground_state": {"method": "r²SCAN", "program": "dft", "energy_above_hull_meV_per_atom": 66}, "notes_on_the_results": {"notes": ["By their coarse meshes of k-points, the list's energies can be several meV off.", "Spins are opposed in all of the Tc–Tc pairs at 4.42 Å and in all at 4.55 Å. The spins form alternating (001) layers, 2.8 to 4.0 Å apart.", "This is the lowest state found from 13 collinear starts. The list's distances and energies, per Tc, are from rougher runs with fewer k-points, on the structure relaxed from parallel spins. With the two compared states relaxed and with the full k-points, this state lies 41 meV per Tc below parallel spins. The list leaves out further states, from −22 up.", "Without a U, the gap in r²SCAN of a compound with moments on an open d shell can be several times too narrow."]}}